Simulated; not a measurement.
{"formula": "Sr2Ag2TeSF2", "space_group": "P4mm", "property": "Bader charges", "method": {"name": "r²SCAN, with Bader's analysis of the density", "program": "our DFT code", "known_error": "In our tests on over 100 crystals, our DFT code's and VASP's mean charges of an element differed by 0.01 e in the median, and by about 0.3 e at most, in perchlorates, where our DFT code's match a calculation with all the electrons."}, "notes": ["A Bader charge is not an oxidation state: in a salt it's usually smaller, and in an alloy it also counts how the atoms share the space.", "Our own script averages the atoms' charges, and gives any maximum of the density on a bond between two like atoms of a non-metal or metalloid to those atoms.", "The values leave out spin–orbit coupling.", "The remaining notes are on the crystal's structure and ground state.", "r²SCAN puts Cu's and Ag's filled d levels too high, so such a compound's gap is typically 0.6 to 1.1 eV too narrow, and can close.", "With spin–orbit coupling a gap in r²SCAN is usually too narrow, so it needn't be nearer the real one than the gap without."], "structure": {"cell": {"a": 4.198, "c": 9.432}, "sites": [["Ag", "2c", 0.5, 0, 0], ["Sr", "1a", 0, 0, 0.32], ["Sr", "1b", 0.5, 0.5, 0.6077], ["Te", "1a", 0, 0, 0.7892], ["S", "1b", 0.5, 0.5, 0.181], ["F", "2c", 0.5, 0, 0.4672]], "relaxed_in": "r²SCAN", "starting_structure": "a calculated one from the Open Quantum Materials Database"}, "values": {"mean_charges_e": {"Ag": 0.22, "Sr": 1.63, "Te": -0.88, "S": -1.09, "F": -0.87}, "mean_basin_volumes_Å3": {"Ag": 19.6, "Sr": 17.6, "Te": 36.7, "S": 26.6, "F": 14.3}}, "ground_state": {"method": "r²SCAN", "program": "our DFT code", "energy_above_hull_meV_per_atom": 44, "magnetic_order": "none"}, "run_times": {"this_property": ["Our DFT code, r²SCAN single point with Bader charges (8 atoms, 256 k-points): 13 s on 4 vCPUs (AMD EPYC)."]}}